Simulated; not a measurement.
{"formula": "Bi3Te2Se", "space_group": "P-3m1", "property": "Bader charges", "method": {"name": "r²SCAN+rVV10, with Bader's analysis of the density", "program": "our DFT code", "known_error": "In our tests on over 100 crystals, our DFT code's and VASP's mean charges of an element differed by 0.01 e in the median, and by about 0.3 e at most, in perchlorates, where our DFT code's match a calculation with all the electrons."}, "notes": ["Sites are numbered by element in the order of the structure's list, and are given only where an element's atoms differ by 0.05 e or more.", "A Bader charge is not an oxidation state: in a salt it's usually smaller, and in an alloy it also counts how the atoms share the space.", "Our own script averages the atoms' charges, and gives any maximum of the density on a bond between two like atoms of a non-metal or metalloid to those atoms.", "Electrons between the atoms, as in an electride, count as an atom's unless the density has a maximum there.", "The values leave out spin–orbit coupling."], "caution": "The crystal's structure or ground state is in some doubt; see the notes after the results.", "values": {"mean_charges_e": {"Bi": 0.61, "Te": -0.55, "Se": -0.72}, "charges_of_unlike_sites_e": {"Bi1": 0.77, "Bi2": 0.95, "Bi3": 0.1, "Te1": -0.43, "Te2": -0.67}, "mean_basin_volumes_Å3": {"Bi": 29.5, "Te": 39.3, "Se": 32.2}}, "structure": {"cell": {"a": 4.358, "c": 24.228}, "sites": [["Bi", "2c", 0, 0, 0.1334], ["Bi", "2d", "1/3", "2/3", 0.3028], ["Bi", "2d", "1/3", "2/3", 0.5347], ["Te", "2d", "1/3", "2/3", 0.062], ["Te", "2d", "1/3", "2/3", 0.7814], ["Se", "2c", 0, 0, 0.3627]], "relaxed_in": "r²SCAN+rVV10", "starting_structure": "a calculated one from the Open Quantum Materials Database"}, "ground_state": {"method": "r²SCAN+rVV10", "program": "our DFT code", "energy_above_hull_meV_per_atom": 26, "magnetic_order": "none"}, "notes_on_the_results": {"notes": ["The remaining notes are on the crystal's structure and ground state.", "Another structure of this formula, one from OQMD in space group P-3m1 too but with its atoms arranged differently, lies 25 meV per atom below the crystal.", "The ground state's bands, in r²SCAN+rVV10, touch or overlap only slightly, and that functional can close a real gap.", "Spin–orbit coupling takes the ground state's density of states at the Fermi level from 0.02 to 0.04 per eV per atom."]}, "run_times": {"this_property": ["Our DFT code, r²SCAN+rVV10 single point with Bader charges (12 atoms, 144 k-points): 46 s on 4 vCPUs (AMD EPYC)."]}}